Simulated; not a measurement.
{"formula": "La2Ru2Ge", "space_group": "C2/c", "property": "electric field gradients and quadrupole couplings", "method": {"name": "r²SCAN", "program": "dft", "known_error": "In our tests on 74 crystals, 83 quadrupole couplings of various elements lay typically 10% from the measured ones, and within 25% four times in five, though small ones can be far off."}, "notes": ["The gradients are for atoms at rest. Vzz is the tensor's principal value of largest size. A coupling is the size of eQVzz/h, for the isotope's tabulated quadrupole moment Q (Stone, IAEA, INDC(NDS)-0833, 2021)."], "caution": "Some of these results are doubtful; see the notes after them.", "values": {"sites": {"La": {"Vzz_1e21_V_per_m2": -13.7, "asymmetry": 0.8, "Vzz_axis": "towards a neighbouring Ge", "isotope": "139La", "quadrupole_coupling_size_MHz": 68.4, "highest_NQR_line_MHz": 13.7}, "Ru": {"Vzz_1e21_V_per_m2": -8.8, "asymmetry": 0.91, "isotope": "101Ru", "quadrupole_coupling_size_MHz": 97.9, "highest_NQR_line_MHz": 26.3}, "Ge": {"Vzz_1e21_V_per_m2": -7.38, "asymmetry": 0.09, "isotope": "73Ge", "quadrupole_coupling_size_MHz": 35.0, "highest_NQR_line_MHz": 5.82}}}, "structure": {"cell": {"a": 9.968, "b": 5.74, "c": 7.986, "beta": 106.85}, "sites": [["La", "8f", 0.1438, 0.1525, 0.1439], ["Ru", "8f", 0.135, 0.3469, 0.5194], ["Ge", "4e", 0, 0.6033, 0.25]], "relaxed_in": "r²SCAN", "starting_structure": "a calculated one from the Alexandria database"}, "ground_state": {"method": "r²SCAN", "program": "dft", "energy_above_hull_meV_per_atom": 47, "magnetic_order": "none"}, "notes_on_the_results": {"notes": ["At Ru and Ge, a coarser mesh of k-points may change the gradient by up to a quarter, or by 0.04 × 10²¹ V/m² where it is small.", "Where the asymmetry is near 1, Vzz's sign and axis say little."]}, "run_times": {"this_property": ["r²SCAN single point with electric field gradients, 2 runs (10 atoms): 20 s (810 k-points) and 33 s (1,764 k-points) on 16 vCPUs (AMD EPYC)."]}}